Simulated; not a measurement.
{"formula": "Sc2MgC", "space_group": "P6_3/mmc", "property": "electric field gradients and quadrupole couplings", "method": {"name": "r²SCAN", "program": "dft", "known_error": "In our tests on 74 crystals, none a known magnet or with a U, 83 quadrupole couplings lay typically 10% from the measured ones, but small ones can be far off, and in four salts with nearly degenerate d orbitals Fe's Mössbauer splittings were mostly 1.6 to 3 times too large."}, "notes": ["The gradients are for atoms at rest. Vzz is the tensor's principal value of largest size. A coupling is the size of eQVzz/h, for the isotope's tabulated quadrupole moment Q (Stone, IAEA, INDC(NDS)-0833, 2021).", "The gradients are those of the magnetic state, whose order, uneven filling of the orbitals or slight distortion can give a site a gradient or an asymmetry that the structure's symmetry forbids. Where it makes a site's atoms differ, the largest is given. An NQR line leaves out the hyperfine field of that order, which would split it."], "caution": "Some of these results are doubtful; see the notes after them.", "structure": {"cell": {"a": 3.32, "c": 16.253}, "sites": [["Sc", "4f", "1/3", "2/3", 0.5753], ["Mg", "2c", "1/3", "2/3", 0.25], ["C", "2a", 0, 0, 0]], "relaxed_in": "r²SCAN", "starting_structure": "a calculated one, made by putting other elements into a structure from the Materials Project or the Crystallography Open Database and relaxing it with the learned potential PET-OMat"}, "values": {"sites": {"Sc": {"Vzz_1e21_V_per_m2": 0.98, "asymmetry": 0.0, "Vzz_axis": "along c", "isotope": "45Sc", "quadrupole_coupling_size_MHz": 5.23, "highest_NQR_line_MHz": 1.12}, "Mg": {"Vzz_1e21_V_per_m2": -1.2, "asymmetry": 0.0, "isotope": "25Mg", "quadrupole_coupling_size_MHz": 5.76, "highest_NQR_line_MHz": 1.73}, "C": {"Vzz_1e21_V_per_m2": 0.59, "asymmetry": 0.0}}}, "ground_state": {"method": "r²SCAN", "program": "dft", "energy_above_hull_meV_per_atom": 8, "magnetic_order": "antiferromagnetic"}, "notes_on_the_results": {"notes": ["At Mg and C, a coarser mesh of k-points may change the gradient by up to a quarter, or by 0.04 × 10²¹ V/m² where it is small.", "The remaining notes are on the crystal's structure and ground state.", "The crystal lies 8 meV per atom above another structure of this formula, one from Alexandria in space group R-3m.", "Only some starts reach its moments, and DFT often gives such a metal moments that the real one lacks, so this one's may not be real."]}, "run_times": {"this_property": ["r²SCAN single point with electric field gradients, 2 runs (8 atoms, spin-polarised): 31 s (1,444 k-points) and 61 s (3,125 k-points) on 16 vCPUs (AMD EPYC)."]}}